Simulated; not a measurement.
{"material": "Ti₅Sn₃ on 6H-SiC(0001)", "family": "contacts to silicon carbide", "design": {"semiconductor": "6H-SiC", "face": "(0001)", "contact": "Ti5Sn3"}, "name": "Ti₅Sn₃ on 6H-SiC(0001)", "semiconductor": "6H-SiC", "semiconductor_face": "(0001)", "contact": "Ti5Sn3", "contact_structure": "relaxed from COD 1541129", "contact_space_group": "P6_3/mcm", "spin": "none, so any magnetic order is left out", "terminating_element": null, "segregated_element": null, "method": "Periodic cells of alternating semiconductor and contact, each with two interfaces and its own orientation of the contact, which takes the strain. The learned potential PET-MAD chose each cell's endings and arrangement. Our DFT code then relaxed all but the semiconductor's middle in r²SCAN (PAW, 480 eV). A barrier joins r²SCAN's Fermi level to the bulk's HSE06 band edges through the electrostatic potential in that middle, with spin–orbit coupling in the valence edge. It is the named face's, and the interface energy is the mean of that face's and the opposite one's. The interface energy is against the bulk semiconductor and the strained contact, whose strain energy is the learned potential's, at the chemical potentials given, which are in the middle of any range that is left free, and against the pure element for any added atoms. That with no reservoir has each cell at the potentials that favour it least, of those that the two crystals allow. A relaxation has settled once its forces are under 0.12 eV/Å and the next step promises under 0.03 eV, or once they are under 0.35 eV/Å and two steps have gained under 0.03 eV.", "check_against_measurements": {"summary": "This method failed its comparison with measurements on such contacts. Against 8 published barriers of cleanly laid or reacted contacts on bare 6H-SiC, it was 0.39 eV off (root mean square), and 0.18 eV too high on average. Seven more, on oxygen-covered 3C-SiC, were 0.71 eV too low. Over all 15, the difference between two contacts was 0.51 eV off, which is worse than the 0.41 eV of predicting none, and had the right sign in only 12 of 23 pairs that differ by 0.2 eV or more. Most compounds, and interface energies, are unchecked. The calculated gaps are 0.11 to 0.14 eV under the measured ones in Hara's thesis (Kyoto University). So these values are this method's, and aren't known to be a real contact's.", "properties": {}}, "notes": ["with one cell, the barrier is that of the arrangement found, and another search could give a different one", "on this polar face the barrier is rough, as the potential's slope in the semiconductor's middle is followed in a straight line to the face", "every interface is clean and at 0 K; the search lets the outer 3 to 4 Å of each crystal mix, which for a reactive metal can take up most or all of the contact, as that may be only 11 Å thick", "the search is short and can miss the lowest arrangement, and the barriers have no image lowering or band bending", "the k-mesh is shifted to leave out the zone's centre, so states at a band's very edge aren't sampled; a negative barrier means that the Fermi level lies in the band, and its size is rough", "VASP supplied the band edges' small steps from the k-mesh to the true extrema, and the spin–orbit shift", "the search could add or remove outer atoms, so the element that meets the contact needn't be the one that usually ends this face"], "electron_barrier_eV": 0.66, "hole_barrier_eV": 2.25, "hse06_band_gap_eV": 2.91, "interface_energy_J_per_m2": 1.61, "interface_energy_with_no_reservoir_J_per_m2": 1.61, "values_are": "means over the cells", "cells_without_a_result": 0, "barrier_standard_error_eV": 0.27, "barrier_standard_error_is": "from the 0.27 eV by which such a contact's cells usually scatter", "chemical_potentials_against_the_elements_eV": {"Si": -0.36, "C": -0.36, "Ti": -0.36, "Sn": -0.59}, "cells": [{"contact_face": "(0001)", "contact_strains_percent": [1.3, 1.3], "area_angstrom2": 57.4, "formula": "C63Si63Sn18Ti30", "electron_barrier_eV": 0.66, "hole_barrier_eV": 2.25, "interface_energy_J_per_m2": 1.61, "rough_electron_barrier_at_the_opposite_face_eV": 0.91, "k_mesh": [4, 4, 1], "largest_force_eV_per_angstrom": 0.071, "relaxation_settled": true, "thickest_mixed_layer_angstrom": 0.0, "contact_atoms": 48, "contact_atoms_over_3.6_angstrom_from_the_semiconductors": 33, "structure_from_the_learned_potential": {"lattice_angstrom": [[-1.538, 7.993, 0.0], [-6.153, -5.329, 0.0], [1.606, 0.979, 39.112]], "species": ["Ti", "Ti", "Sn", "Sn", "Sn", "Sn", "Ti", "Ti", "Ti", "Ti", "Ti", "C", "C", "C", "C", "C", "C", "C", "Si", "Si", "Si", "Si", "Si", "Si", "Si", "C", "C", "C", "C", "C", "C", "C", "Si", "Si", "Si", "Si", "Si", "Si", "Si", "C", "C", "C", "C", "C", "C", "C", "Si", "Si", "Si", "Si", "Si", "Si", "Si", "C", "C", "C", "C", "C", "C", "C", "Si", "Si", "Si", "Si", "Si", "Si", "Si", "C", "C", "C", "C", "C", "C", "C", "Si", "Si", "Si", "Si", "Si", "Si", "Si", "C", "C", "C", "C", "C", "C", "C", "Si", "Si", "Si", "Si", "Si", "Si", "Si", "C", "C", "C", "C", "C", "C", "C", "Si", "Si", "Si", "Si", "Si", "Si", "Si", "C", "C", "C", "C", "C", "C", "C", "Si", "Si", "Si", "Si", "Si", "Si", "Si", "C", "C", "C", "C", "C", "C", "C", "Si", "Si", "Si", "Si", "Si", "Si", "Si", "Ti", "Ti", "Ti", "Ti", "Sn", "Sn", "Ti", "Sn", "Ti", "Sn", "Sn", "Ti", "Ti", "Ti", "Ti", "Sn", "Sn", "Sn", "Ti", "Ti", "Ti", "Ti", "Ti", "Sn", "Sn", "Sn", "Ti", "Ti", "Ti", "Ti", "Ti", "Sn", "Sn", "Sn", "Ti", "Ti", "Ti"], "cartesian_positions_angstrom": [[-6.154, -3.552, -14.756], [-3.069, 5.328, -14.668], [-4.608, 0.887, -14.216], [-7.515, 1.919, -13.404], [-4.052, -2.145, -13.405], [-2.274, 2.88, -13.404], [-6.151, -3.552, -12.054], [-2.905, 0.138, -11.972], [-6.112, -0.215, -11.972], [-4.814, 2.725, -11.963], [-3.074, 5.327, -11.777], [-4.616, 0.888, -10.526], [-6.138, -1.822, -10.421], [-1.508, 0.921, -10.419], [-6.199, 3.558, -10.419], [-3.195, 3.604, -10.402], [-2.973, -1.701, -10.403], [-1.526, 6.088, -10.402], [-3.073, 1.832, -9.809], [-4.568, -0.92, -9.81], [-6.206, 1.749, -9.808], [-4.693, 4.504, -9.738], [-1.555, 4.339, -9.738], [-1.446, -0.855, -9.735], [-6.153, -3.556, -9.649], [-3.088, 1.778, -7.902], [-4.609, -0.882, -7.903], [-6.152, 1.766, -7.901], [-4.634, 4.463, -7.855], [-1.55, 4.413, -7.855], [-1.511, -0.885, -7.853], [-6.154, -3.553, -7.808], [-6.154, -0.008, -7.254], [-4.623, 2.666, -7.254], [-3.072, 0.004, -7.254], [-3.078, 5.328, -7.23], [-4.616, -2.646, -7.212], [-1.557, 2.654, -7.212], [-7.676, 2.654, -7.212], [-4.618, -2.656, -5.335], [-6.153, -0.003, -5.359], [-3.077, 0.002, -5.359], [-4.619, 2.664, -5.359], [0.007, -0.003, -5.334], [-1.546, 2.659, -5.335], [-3.078, 5.328, -5.344], [-6.154, -3.553, -4.711], [-1.539, 4.441, -4.717], [-4.614, -0.883, -4.716], [-6.15, 1.772, -4.716], [-1.539, -0.888, -4.717], [-3.083, 1.775, -4.716], [-4.616, 4.44, -4.717], [-6.153, -3.553, -2.831], [-1.538, 4.441, -2.831], [-4.615, -0.888, -2.831], [-6.153, 1.776, -2.831], [-1.538, -0.888, -2.831], [-3.077, 1.776, -2.831], [-4.615, 4.441, -2.831], [-1.538, 0.888, -2.204], [-3.077, 3.553, -2.204], [-6.153, -1.776, -2.204], [-1.538, 6.217, -2.204], [-3.077, -1.776, -2.204], [-4.615, 0.888, -2.204], [-6.153, 3.553, -2.204], [-1.538, 0.888, -0.317], [-3.077, 3.553, -0.317], [-6.153, -1.776, -0.317], [-1.538, 6.217, -0.317], [-3.077, -1.776, -0.317], [-4.615, 0.888, -0.317], [-6.153, 3.553, -0.317], [-4.615, -2.664, 0.314], [-6.153, 0.0, 0.314], [-3.077, 0.0, 0.314], [-4.615, 2.664, 0.314], [0.0, 0.0, 0.314], [-1.538, 2.664, 0.314], [-3.077, 5.329, 0.314], [-4.615, -2.664, 2.206], [-6.153, 0.0, 2.206], [-3.077, 0.0, 2.206], [-4.615, 2.664, 2.206], [0.0, 0.0, 2.206], [-1.538, 2.664, 2.206], [-3.077, 5.329, 2.206], [-1.538, 0.888, 2.831], [-3.077, 3.553, 2.831], [-6.153, -1.776, 2.831], [-1.538, 6.217, 2.831], [-3.077, -1.776, 2.831], [-4.615, 0.888, 2.831], [-6.153, 3.553, 2.831], [-1.54, 0.89, 4.723], [-3.074, 3.552, 4.728], [-6.15, -1.773, 4.722], [-1.539, 6.217, 4.726], [-3.079, -1.778, 4.722], [-4.611, 0.889, 4.726], [-6.156, 3.55, 4.722], [-6.156, -3.548, 5.339], [-1.534, 4.44, 5.348], [-4.613, -0.886, 5.347], [-6.15, 1.773, 5.345], [-1.544, -0.886, 5.339], [-3.074, 1.777, 5.355], [-4.618, 4.437, 5.34], [-1.547, -0.883, 7.228], [-4.619, 4.438, 7.231], [-6.157, -3.543, 7.231], [-6.145, 1.774, 7.245], [-1.532, 4.439, 7.251], [-4.615, -0.882, 7.25], [-3.076, 1.777, 7.269], [-7.693, 2.67, 7.828], [-3.082, 5.331, 7.841], [-4.615, -2.662, 7.846], [-4.616, 2.673, 7.876], [-6.15, -0.0, 7.879], [-1.534, 2.665, 7.882], [-3.08, -0.005, 7.884], [-7.689, 2.676, 9.7], [-3.092, 5.335, 9.722], [-4.618, -2.664, 9.738], [-4.616, 2.677, 9.799], [-6.149, -0.012, 9.805], [-1.538, 2.659, 9.811], [-3.096, -0.012, 9.807], [-1.519, -0.883, 10.342], [-6.172, 1.786, 10.356], [-1.567, 4.454, 10.37], [-6.121, -3.552, 10.388], [-4.638, 4.468, 10.405], [-3.086, 1.767, 10.412], [-4.623, -0.937, 10.462], [-2.975, -0.036, 12.346], [-1.532, 2.679, 12.351], [-4.677, 2.605, 12.366], [-6.206, 0.105, 12.36], [-0.075, 0.141, 12.722], [-3.125, 5.076, 12.746], [-4.596, -2.568, 12.894], [-6.628, -1.425, 14.71], [-4.487, 0.626, 14.818], [-5.999, 2.99, 14.914], [-2.537, -1.335, 14.93], [-1.356, 1.251, 15.07], [-3.303, 3.522, 15.132], [-4.598, -2.597, 16.259], [-1.471, 6.267, 16.032], [-6.154, -4.541, 17.583], [-5.42, -0.192, 17.502], [-3.598, 5.026, 17.581], [-4.846, 2.532, 17.568], [-2.652, -0.026, 17.565], [-1.44, 3.212, 17.466], [-4.558, -2.56, 18.908], [-1.448, 6.296, 18.877], [-6.06, 2.916, 20.26], [-2.385, -1.306, 20.254], [-6.745, -1.357, 20.247], [-4.484, 0.581, 20.224], [-1.192, 1.232, 20.259], [-3.383, 3.75, 20.25], [-4.55, -2.568, 21.651], [-1.464, 6.307, 21.67], [-6.158, -4.513, 22.97], [-5.415, -0.206, 22.966], [-3.6, 4.998, 22.968], [-4.922, 2.54, 22.859], [-2.628, -0.124, 22.852], [-1.466, 3.198, 22.862]]}, "structure_relaxed_in_r2scan": {"lattice_angstrom": [[-1.538, 7.993, 0.0], [-6.153, -5.329, 0.0], [1.596, 0.98, 39.124]], "species": ["Ti", "Ti", "Sn", "Sn", "Sn", "Sn", "Ti", "Ti", "Ti", "Ti", "Ti", "C", "C", "C", "C", "C", "C", "C", "Si", "Si", "Si", "Si", "Si", "Si", "Si", "C", "C", "C", "C", "C", "C", "C", "Si", "Si", "Si", "Si", "Si", "Si", "Si", "C", "C", "C", "C", "C", "C", "C", "Si", "Si", "Si", "Si", "Si", "Si", "Si", "C", "C", "C", "C", "C", "C", "C", "Si", "Si", "Si", "Si", "Si", "Si", "Si", "C", "C", "C", "C", "C", "C", "C", "Si", "Si", "Si", "Si", "Si", "Si", "Si", "C", "C", "C", "C", "C", "C", "C", "Si", "Si", "Si", "Si", "Si", "Si", "Si", "C", "C", "C", "C", "C", "C", "C", "Si", "Si", "Si", "Si", "Si", "Si", "Si", "C", "C", "C", "C", "C", "C", "C", "Si", "Si", "Si", "Si", "Si", "Si", "Si", "C", "C", "C", "C", "C", "C", "C", "Si", "Si", "Si", "Si", "Si", "Si", "Si", "Ti", "Ti", "Ti", "Ti", "Sn", "Sn", "Ti", "Sn", "Ti", "Sn", "Sn", "Ti", "Ti", "Ti", "Ti", "Sn", "Sn", "Sn", "Ti", "Ti", "Ti", "Ti", "Ti", "Sn", "Sn", "Sn", "Ti", "Ti", "Ti", "Ti", "Ti", "Sn", "Sn", "Sn", "Ti", "Ti", "Ti"], "cartesian_positions_angstrom": [[-6.149, -3.553, -14.781], [-3.062, 5.336, -14.683], [-4.597, 0.889, -14.205], [-7.501, 1.938, -13.4], [-4.059, -2.157, -13.409], [-2.256, 2.884, -13.414], [-6.15, -3.543, -12.05], [-2.917, 0.135, -11.95], [-6.123, -0.263, -11.977], [-4.832, 2.76, -11.942], [-3.066, 5.32, -11.806], [-4.617, 0.888, -10.51], [-6.146, -1.814, -10.404], [-1.512, 0.913, -10.405], [-6.194, 3.561, -10.404], [-3.183, 3.6, -10.382], [-2.98, -1.708, -10.379], [-1.534, 6.099, -10.372], [-3.075, 1.824, -9.815], [-4.572, -0.913, -9.816], [-6.199, 1.744, -9.815], [-4.677, 4.503, -9.738], [-1.561, 4.357, -9.734], [-1.457, -0.867, -9.732], [-6.157, -3.555, -9.66], [-3.087, 1.778, -7.903], [-4.609, -0.881, -7.903], [-6.15, 1.767, -7.903], [-4.632, 4.463, -7.851], [-1.549, 4.413, -7.848], [-1.511, -0.883, -7.847], [-6.153, -3.553, -7.816], [-6.152, -0.006, -7.258], [-4.621, 2.666, -7.259], [-3.073, 0.004, -7.258], [-3.077, 5.329, -7.232], [-4.615, -2.645, -7.22], [-1.555, 2.654, -7.219], [-7.674, 2.655, -7.219], [-4.618, -2.656, -5.335], [-6.153, -0.002, -5.356], [-3.076, 0.002, -5.356], [-4.617, 2.665, -5.356], [0.01, -0.002, -5.334], [-1.545, 2.657, -5.334], [-3.077, 5.329, -5.34], [-6.153, -3.553, -4.714], [-1.539, 4.44, -4.72], [-4.614, -0.883, -4.719], [-6.149, 1.773, -4.719], [-1.537, -0.888, -4.72], [-3.082, 1.774, -4.718], [-4.616, 4.441, -4.72], [-6.153, -3.553, -2.831], [-1.538, 4.441, -2.831], [-4.615, -0.888, -2.831], [-6.153, 1.776, -2.831], [-1.538, -0.888, -2.831], [-3.077, 1.776, -2.831], [-4.615, 4.441, -2.831], [-1.538, 0.888, -2.204], [-3.077, 3.553, -2.204], [-6.153, -1.776, -2.204], [-1.538, 6.217, -2.204], [-3.077, -1.776, -2.204], [-4.615, 0.888, -2.204], [-6.153, 3.553, -2.204], [-1.538, 0.888, -0.317], [-3.077, 3.553, -0.317], [-6.153, -1.776, -0.317], [-1.538, 6.217, -0.317], [-3.077, -1.776, -0.317], [-4.615, 0.888, -0.317], [-6.153, 3.553, -0.317], [-4.615, -2.664, 0.314], [-6.153, 0.0, 0.314], [-3.077, 0.0, 0.314], [-4.615, 2.664, 0.314], [0.0, 0.0, 0.314], [-1.538, 2.664, 0.314], [-3.077, 5.329, 0.314], [-4.615, -2.664, 2.206], [-6.153, 0.0, 2.206], [-3.077, 0.0, 2.206], [-4.615, 2.664, 2.206], [0.0, 0.0, 2.206], [-1.538, 2.664, 2.206], [-3.077, 5.329, 2.206], [-1.538, 0.888, 2.831], [-3.077, 3.553, 2.831], [-6.153, -1.776, 2.831], [-1.538, 6.217, 2.831], [-3.077, -1.776, 2.831], [-4.615, 0.888, 2.831], [-6.153, 3.553, 2.831], [-1.541, 0.89, 4.72], [-3.075, 3.551, 4.725], [-6.152, -1.774, 4.72], [-1.539, 6.216, 4.726], [-3.079, -1.778, 4.72], [-4.612, 0.889, 4.723], [-6.157, 3.55, 4.721], [-6.158, -3.55, 5.341], [-1.535, 4.438, 5.35], [-4.615, -0.885, 5.347], [-6.15, 1.773, 5.348], [-1.543, -0.886, 5.342], [-3.076, 1.776, 5.356], [-4.617, 4.437, 5.34], [-1.546, -0.886, 7.227], [-4.618, 4.437, 7.225], [-6.159, -3.549, 7.228], [-6.145, 1.772, 7.243], [-1.535, 4.435, 7.248], [-4.617, -0.885, 7.243], [-3.077, 1.774, 7.264], [-7.692, 2.666, 7.838], [-3.082, 5.329, 7.847], [-4.615, -2.666, 7.849], [-4.613, 2.675, 7.88], [-6.153, -0.004, 7.882], [-1.536, 2.658, 7.888], [-3.083, -0.01, 7.888], [-7.687, 2.668, 9.71], [-3.093, 5.331, 9.723], [-4.623, -2.669, 9.722], [-4.616, 2.688, 9.796], [-6.165, -0.009, 9.805], [-1.54, 2.652, 9.809], [-3.102, -0.022, 9.794], [-1.526, -0.89, 10.359], [-6.158, 1.79, 10.349], [-1.574, 4.443, 10.38], [-6.116, -3.558, 10.41], [-4.644, 4.486, 10.435], [-3.094, 1.757, 10.424], [-4.636, -0.951, 10.481], [-2.988, -0.05, 12.319], [-1.556, 2.62, 12.331], [-4.616, 2.578, 12.368], [-6.148, 0.144, 12.363], [-0.116, 0.135, 12.756], [-3.051, 5.055, 12.762], [-4.516, -2.576, 12.965], [-6.625, -1.425, 14.684], [-4.501, 0.583, 14.776], [-5.976, 2.985, 14.893], [-2.524, -1.307, 14.917], [-1.402, 1.292, 15.078], [-3.311, 3.578, 15.131], [-4.575, -2.591, 16.251], [-1.478, 6.256, 16.023], [-6.146, -4.532, 17.568], [-5.424, -0.191, 17.493], [-3.596, 5.024, 17.596], [-4.813, 2.52, 17.562], [-2.655, -0.032, 17.567], [-1.451, 3.212, 17.425], [-4.546, -2.554, 18.907], [-1.452, 6.312, 18.875], [-6.049, 2.918, 20.26], [-2.379, -1.279, 20.249], [-6.737, -1.344, 20.226], [-4.476, 0.584, 20.204], [-1.193, 1.253, 20.24], [-3.372, 3.772, 20.261], [-4.542, -2.556, 21.62], [-1.476, 6.302, 21.679], [-6.158, -4.497, 22.953], [-5.406, -0.199, 22.956], [-3.609, 4.984, 22.974], [-4.923, 2.54, 22.873], [-2.624, -0.142, 22.861], [-1.458, 3.214, 22.842]]}}], "run_times": ["structure search with the learned potential PET-MAD (174 atoms): 850 s on 16 vCPUs (AMD EPYC).", "r²SCAN relaxation in our DFT code (174 atoms): 125 s on 16 vCPUs (AMD EPYC).", "r²SCAN single point in our DFT code (174 atoms): 726 s on 16 vCPUs (AMD EPYC)."]}